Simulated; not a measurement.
{"material": "amorphous Hf₀.₈Si₀.₂O₁.₄₅N₀.₃₆ on monolayer MoTe₂", "family": "amorphous insulators on monolayer channels", "design": {"channel": "MoTe2", "host": "Hf", "guest": "Si", "share": 0.2, "nitrogen": 0.2}, "what": "one periodic stack of amorphous Hf₀.₈Si₀.₂O₁.₄₅N₀.₃₆ and monolayer MoTe₂, with two interfaces", "formula": "Hf40Mo12H8N18O77Si10Te24", "method": "A stack is periodic, with one perfect trigonal prismatic sheet of 12 formula units between the two faces of a film of the insulator. The film was melted and quenched alone by the learned potential PET-MAD, with every mass set to 25 u, and four hydrogens on each face, which extra anions balance (two H₂O in an oxide). Restraints kept it within 21 Å, the anions apart, and each hydrogen on an anion near its face. That potential, with D3's dispersion, laid the sheet on the film and set the stack's height. Then r²SCAN+rVV10 relaxed its atoms for up to about eight steps at Γ, and r²SCAN at one other k-point lined up the sheet and the film's middle by the potentials at their atoms. The insulator's edges are medians over 6 cells of the glass alone, which PET-MAD quenched and r²SCAN relaxed. They are from PBE0 with 1/ε∞ of exact exchange, in one snapshot of PET-MAD's zero-point and 300 K vibrations. The sheet is cut from the 2H crystal, as r²SCAN+rVV10 relaxes that. Its edges are the free sheet's in HSE06, each moved as spin–orbit coupling moves r²SCAN's. The code is our DFT code, but for the crystal, the spin–orbit shifts and the glass's ε∞, which are VASP's.", "check_against_measurements": {"summary": "This method failed its check, against 20 barriers for holes by photoemission on MoS₂ and WS₂ of one or more layers. A change of insulator was 1.31 eV off (root mean square), where 0.5 was allowed and predicting no change gives 1.28. The values were 1.0 eV off, and the worst, one each of TiO₂ and ZnO, 2.5 eV. Three changes of channel on silica were 0.95 eV off, against 0.57. Six conduction edges by internal photoemission were from 0.4 eV too low to 1.4 eV too high. These figures are from before hydrogen was tethered to the anions in the melt. The channel's gap, which the barrier for electrons subtracts, is unchecked, as are the density, the permittivity and the bonds.", "properties": {}}, "caveats": ["The barriers rest on the dipoles of the film's faces, which the potential and the assumed amount of hydrogen set, and the standard errors leave that out. The potential feels no long-range field, and nothing keeps a film unpolarised. So a stack's barriers are for the film's middle, between faces whose own can differ by 2 eV. An insulator that is grown on a sheet may meet it quite differently, and its screening of the sheet's gap isn't included.", "A stack has a gap if r²SCAN gives it over 0.3 eV at its one k-point. The others are averaged in, and the mean is unsound if they are the majority.", "By our own rule, a cell is partly crystallised if its cations' strongest Bragg peak is over half a perfect crystal's. Glassy ones have 0.15 to 0.4 of it, and some lie between.", "The hybrid's gaps of these glasses can miss those of real films by about 2 eV either way. Silica's is 9.9 eV against a measured 8.9 (Afanas'ev and Stesmans, 2000).", "The quick quench leaves defects in some films, such as molecules of water, or silicon with under four anions."], "this_stack": {"electron_barrier_ev": 1.282, "hole_barrier_ev": 2.635, "r2scan_gap_at_one_k_point_ev": 1.536}, "mean_of_all_stacks": {"electron_barrier_ev": 1.583, "hole_barrier_ev": 2.334, "percent_with_a_gap": 100.0}, "partly_crystallised": false, "strongest_bragg_peak_of_the_cations": 0.227, "closest_pair_across_without_hydrogen": {"atoms": "Te–O", "angstrom": 3.48}, "hydrogens_on_no_anion": 0, "oxygens_with_two_or_more_hydrogens": 1, "silicons_with_under_four_anions": 0, "quench_ps": 14.4, "structure_from_learned_potential": {"lattice_angstrom": [[12.271, 0.0, 0.0], [-6.135, 10.627, 0.0], [0.0, 0.0, 27.215]], "sites_fractional": [["Mo", 0.1631, 0.6607, 0.0682], ["Te", 0.8305, 0.328, 0.0026], ["Te", 0.8297, 0.3278, 0.1347], ["Mo", 0.3303, 0.9947, 0.0676], ["Te", 0.9966, 0.6601, 0.002], ["Te", 0.9976, 0.6623, 0.1344], ["Mo", 0.1635, 0.1621, 0.0675], ["Te", 0.8301, 0.8273, 0.0021], ["Te", 0.8314, 0.8279, 0.1339], ["Mo", 0.331, 0.4947, 0.0687], ["Te", 0.9962, 0.1614, 0.0019], ["Te", 0.9972, 0.1607, 0.1341], ["Mo", 0.4979, 0.8284, 0.068], ["Te", 0.1638, 0.4925, 0.0029], ["Te", 0.1635, 0.4946, 0.1343], ["Mo", 0.4975, 0.3276, 0.0685], ["Te", 0.1636, 0.9946, 0.0017], ["Te", 0.163, 0.9955, 0.1328], ["Mo", 0.6642, 0.6609, 0.0684], ["Te", 0.3316, 0.3287, 0.0023], ["Te", 0.3301, 0.3273, 0.134], ["Mo", 0.8307, 0.9946, 0.0681], ["Te", 0.4973, 0.6608, 0.0024], ["Te", 0.4979, 0.6619, 0.1342], ["Mo", 0.6636, 0.1613, 0.0684], ["Te", 0.3302, 0.8271, 0.0019], ["Te", 0.3307, 0.8279, 0.1332], ["Mo", 0.8308, 0.4949, 0.0687], ["Te", 0.4977, 0.1614, 0.0021], ["Te", 0.496, 0.1602, 0.1343], ["Mo", 0.9973, 0.8275, 0.0677], ["Te", 0.6641, 0.494, 0.0026], ["Te", 0.664, 0.4944, 0.1349], ["Mo", 0.9963, 0.3274, 0.0688], ["Te", 0.6641, 0.995, 0.0021], ["Te", 0.6642, 0.9947, 0.1341], ["Hf", 0.796, 0.0967, 0.6067], ["O", 0.632, 0.7874, 0.6558], ["O", 0.1297, 0.4149, 0.7876], ["O", 0.791, 0.8226, 0.5129], ["Hf", 0.9501, 0.8238, 0.5202], ["Hf", 0.0964, 0.7198, 0.6953], ["O", 0.5832, 0.0851, 0.3615], ["O", 0.1506, 0.8944, 0.733], ["O", 0.9253, 0.5757, 0.7175], ["Hf", 0.3953, 0.6452, 0.4053], ["N", 0.3554, 0.6059, 0.7069], ["O", 0.2821, 0.9388, 0.8119], ["O", 0.1994, 0.5005, 0.5632], ["O", 0.8682, 0.1503, 0.4545], ["Hf", 0.3444, 0.1701, 0.5799], ["O", 0.2542, 0.5338, 0.3646], ["O", 0.9048, 0.8808, 0.7101], ["Hf", 0.065, 0.0493, 0.7461], ["O", 0.4825, 0.3688, 0.4491], ["O", 0.0307, 0.4192, 0.3259], ["O", 0.2477, 0.1523, 0.5164], ["Hf", 0.1239, 0.4693, 0.4944], ["O", 0.491, 0.5533, 0.4016], ["N", 0.1904, 0.1339, 0.4143], ["O", 0.1313, 0.0756, 0.6754], ["N", 0.6718, 0.3843, 0.7659], ["Si", 0.6296, 0.6746, 0.7794], ["O", 0.9284, 0.5982, 0.2783], ["O", 0.726, 0.3755, 0.4896], ["O", 0.9969, 0.7583, 0.6464], ["Hf", 0.5905, 0.2534, 0.3403], ["O", 0.5323, 0.7886, 0.3699], ["Hf", 0.2031, 0.7819, 0.4728], ["O", 0.0681, 0.3856, 0.4237], ["O", 0.082, 0.5963, 0.4604], ["O", 0.2714, 0.7711, 0.5357], ["Hf", 0.3203, 0.4722, 0.7658], ["Si", 0.1195, 0.4041, 0.3653], ["N", 0.1818, 0.2468, 0.7476], ["N", 0.6763, 0.4373, 0.5704], ["Hf", 0.2509, 0.2868, 0.6716], ["O", 0.2218, 0.9154, 0.2377], ["O", 0.7142, 0.4794, 0.675], ["N", 0.0575, 0.943, 0.8085], ["Hf", 0.9867, 0.9212, 0.6413], ["O", 0.2087, 0.2161, 0.5996], ["O", 0.5423, 0.0339, 0.7433], ["O", 0.4539, 0.17, 0.3982], ["Hf", 0.7618, 0.9191, 0.7057], ["O", 0.88, 0.0134, 0.6409], ["O", 0.9148, 0.4424, 0.8288], ["Hf", 0.8909, 0.4525, 0.329], ["Hf", 0.8003, 0.9897, 0.4985], ["Si", 0.2852, 0.6736, 0.7363], ["Hf", 0.2897, 0.0314, 0.2933], ["Hf", 0.0894, 0.1474, 0.5432], ["O", 0.4818, 0.9625, 0.5421], ["O", 0.9869, 0.0335, 0.4803], ["O", 0.7749, 0.5842, 0.4497], ["N", 0.6268, 0.8796, 0.4612], ["Hf", 0.355, 0.1653, 0.4575], ["Hf", 0.2143, 0.5226, 0.6413], ["O", 0.077, 0.7132, 0.7954], ["N", 0.6379, 0.2276, 0.6782], ["O", 0.6947, 0.9393, 0.5628], ["O", 0.7529, 0.0072, 0.3789], ["Si", 0.5442, 0.4231, 0.5978], ["O", 0.7344, 0.3448, 0.2952], ["O", 0.8738, 0.3098, 0.7356], ["O", 0.4708, 0.715, 0.5642], ["O", 0.9177, 0.5827, 0.3813], ["Hf", 0.6615, 0.7523, 0.5745], ["Hf", 0.5082, 0.5996, 0.6721], ["O", 0.9191, 0.1347, 0.5521], ["Hf", 0.6306, 0.4776, 0.497], ["Hf", 0.8196, 0.3816, 0.6769], ["O", 0.0435, 0.9677, 0.5681], ["Si", 0.56, 0.1062, 0.5198], ["O", 0.2794, 0.9921, 0.5992], ["O", 0.2911, 0.6468, 0.7937], ["O", 0.8469, 0.2778, 0.6213], ["O", 0.6641, 0.8171, 0.7648], ["Si", 0.4852, 0.422, 0.3915], ["Hf", 0.3632, 0.9879, 0.7477], ["O", 0.6878, 0.1717, 0.5529], ["O", 0.301, 0.8088, 0.7228], ["Hf", 0.0487, 0.1976, 0.4342], ["Hf", 0.8102, 0.6067, 0.6118], ["Hf", 0.5368, 0.3061, 0.7044], ["Hf", 0.803, 0.3655, 0.5595], ["Hf", 0.4638, 0.8112, 0.5014], ["Hf", 0.4125, 0.9773, 0.3995], ["N", 0.3533, 0.4851, 0.6247], ["N", 0.8, 0.3291, 0.393], ["O", 0.4862, 0.5799, 0.7985], ["O", 0.5809, 0.6093, 0.5195], ["Hf", 0.875, 0.4747, 0.4445], ["Hf", 0.7701, 0.566, 0.748], ["Hf", 0.773, 0.3096, 0.795], ["O", 0.6922, 0.1578, 0.8345], ["O", 0.7409, 0.6591, 0.8042], ["N", 0.3611, 0.7988, 0.4373], ["O", 0.136, 0.5811, 0.718], ["O", 0.4708, 0.9781, 0.6511], ["N", 0.1134, 0.2634, 0.3622], ["O", 0.6015, 0.424, 0.3627], ["Si", 0.133, 0.8644, 0.7951], ["O", 0.471, 0.1708, 0.5246], ["Hf", 0.1358, 0.9441, 0.4005], ["Si", 0.589, 0.0735, 0.6863], ["O", 0.4104, 0.4174, 0.7141], ["Si", 0.6651, 0.8656, 0.3996], ["O", 0.9209, 0.0875, 0.7433], ["O", 0.4616, 0.1673, 0.2898], ["O", 0.7383, 0.7862, 0.3995], ["O", 0.7034, 0.0434, 0.6763], ["N", 0.6068, 0.5776, 0.6144], ["O", 0.3874, 0.1518, 0.7278], ["O", 0.4456, 0.3851, 0.5488], ["Hf", 0.824, 0.6919, 0.3838], ["O", 0.3357, 0.5853, 0.4809], ["O", 0.829, 0.7845, 0.6029], ["O", 0.8998, 0.6572, 0.5447], ["N", 0.1164, 0.3485, 0.6701], ["O", 0.7623, 0.6283, 0.3126], ["N", 0.2879, 0.9757, 0.4531], ["N", 0.1556, 0.5946, 0.8845], ["Hf", 0.096, 0.5593, 0.8151], ["Hf", 0.728, 0.1436, 0.4105], ["O", 0.1948, 0.1139, 0.3151], ["Hf", 0.3897, 0.5264, 0.55], ["N", 0.4517, 0.2984, 0.6353], ["O", 0.9766, 0.8422, 0.366], ["O", 0.1369, 0.2993, 0.4954], ["O", 0.3617, 0.3313, 0.359], ["O", 0.5867, 0.0945, 0.4622], ["O", 0.6392, 0.6155, 0.724], ["O", 0.896, 0.4969, 0.616], ["O", 0.2114, 0.7134, 0.6364], ["Si", 0.2183, 0.2138, 0.3587], ["Hf", 0.032, 0.2822, 0.736], ["O", 0.9424, 0.4061, 0.5116], ["Hf", 0.3378, 0.8729, 0.601], ["O", 0.0476, 0.8185, 0.461], ["N", 0.263, 0.9275, 0.3541], ["H", 0.6881, 0.5444, 0.3158], ["H", 0.8393, 0.6187, 0.2924], ["H", 0.2507, 0.874, 0.2157], ["H", 0.0063, 0.6774, 0.2785], ["H", 0.6285, 0.074, 0.8259], ["H", 0.0994, 0.5702, 0.9143], ["H", 0.2467, 0.6509, 0.8938], ["H", 0.0249, 0.9434, 0.8425]]}, "structure_after_r2scan": {"lattice_angstrom": [[12.271, 0.0, 0.0], [-6.135, 10.627, 0.0], [0.0, 0.0, 27.215]], "sites_fractional": [["Mo", 0.1953, 0.6931, 0.066], ["Te", 0.8624, 0.3602, 0.9999], ["Te", 0.8622, 0.3601, 0.1327], ["Mo", 0.3632, 0.0276, 0.0659], ["Te", 0.0287, 0.6931, 0.9999], ["Te", 0.0288, 0.6932, 0.1321], ["Mo", 0.1956, 0.1949, 0.066], ["Te", 0.8628, 0.8601, 0.0001], ["Te", 0.8634, 0.8601, 0.1325], ["Mo", 0.3644, 0.5276, 0.0666], ["Te", 0.029, 0.1941, 0.9999], ["Te", 0.0294, 0.1941, 0.1326], ["Mo", 0.5298, 0.8596, 0.0663], ["Te", 0.1969, 0.5259, 0.0009], ["Te", 0.1959, 0.5264, 0.1322], ["Mo", 0.5289, 0.3591, 0.0665], ["Te", 0.1959, 0.0275, 0.0001], ["Te", 0.1961, 0.0284, 0.1317], ["Mo", 0.6963, 0.6939, 0.0664], ["Te", 0.3634, 0.361, 0.0003], ["Te", 0.3626, 0.3603, 0.1326], ["Mo", 0.8637, 0.0272, 0.0663], ["Te", 0.53, 0.6936, 0.0001], ["Te", 0.5303, 0.6939, 0.1328], ["Mo", 0.6956, 0.1942, 0.0663], ["Te", 0.3629, 0.8598, 0.0001], ["Te", 0.3627, 0.8601, 0.1316], ["Mo", 0.8627, 0.5264, 0.0663], ["Te", 0.5295, 0.1938, 0.9999], ["Te", 0.5287, 0.1926, 0.1329], ["Mo", 0.0292, 0.86, 0.0661], ["Te", 0.6958, 0.5266, 0.0005], ["Te", 0.6962, 0.5268, 0.1325], ["Mo", 0.0282, 0.3595, 0.0663], ["Te", 0.6962, 0.0272, 0.0004], ["Te", 0.6964, 0.0274, 0.1323], ["Hf", 0.7844, 0.0901, 0.6048], ["O", 0.6232, 0.7823, 0.6543], ["O", 0.115, 0.4039, 0.7887], ["O", 0.784, 0.8131, 0.5132], ["Hf", 0.9412, 0.8115, 0.5223], ["Hf", 0.0866, 0.7154, 0.7009], ["O", 0.5728, 0.0715, 0.3634], ["O", 0.1499, 0.901, 0.7325], ["O", 0.9162, 0.5613, 0.7192], ["Hf", 0.3857, 0.6332, 0.4076], ["N", 0.349, 0.6038, 0.7071], ["O", 0.2802, 0.9381, 0.8114], ["O", 0.188, 0.4941, 0.5629], ["O", 0.8628, 0.1368, 0.4523], ["Hf", 0.3371, 0.1696, 0.5805], ["O", 0.2453, 0.5276, 0.3657], ["O", 0.8945, 0.8742, 0.7099], ["Hf", 0.056, 0.0428, 0.7456], ["O", 0.4717, 0.3601, 0.4501], ["O", 0.0209, 0.4043, 0.3261], ["O", 0.2409, 0.1459, 0.5172], ["Hf", 0.114, 0.4549, 0.4935], ["O", 0.4827, 0.5433, 0.3997], ["N", 0.1824, 0.1194, 0.4137], ["O", 0.1198, 0.0708, 0.6747], ["N", 0.6565, 0.3732, 0.7673], ["Si", 0.6233, 0.6678, 0.7791], ["O", 0.9465, 0.5867, 0.2751], ["O", 0.7165, 0.3651, 0.4908], ["O", 0.9852, 0.7499, 0.6507], ["Hf", 0.5792, 0.2402, 0.3421], ["O", 0.5172, 0.7807, 0.3711], ["Hf", 0.1992, 0.7714, 0.4776], ["O", 0.0566, 0.3719, 0.4229], ["O", 0.0784, 0.5881, 0.4618], ["O", 0.2597, 0.7732, 0.5427], ["Hf", 0.3113, 0.4701, 0.7672], ["Si", 0.1134, 0.3944, 0.3654], ["N", 0.17, 0.2377, 0.7475], ["N", 0.6673, 0.4288, 0.5722], ["Hf", 0.2427, 0.2815, 0.6724], ["O", 0.2016, 0.8876, 0.242], ["O", 0.7093, 0.4736, 0.6771], ["N", 0.0536, 0.9418, 0.8091], ["Hf", 0.978, 0.9138, 0.6415], ["O", 0.1994, 0.2128, 0.6], ["O", 0.5505, 0.0519, 0.7472], ["O", 0.4537, 0.1599, 0.4025], ["Hf", 0.754, 0.9154, 0.7049], ["O", 0.866, 0.0018, 0.639], ["O", 0.8942, 0.4388, 0.8218], ["Hf", 0.8778, 0.4316, 0.3313], ["Hf", 0.7994, 0.9811, 0.4973], ["Si", 0.2817, 0.6702, 0.7388], ["Hf", 0.2754, 0.0132, 0.2938], ["Hf", 0.082, 0.138, 0.5434], ["O", 0.4734, 0.9677, 0.5512], ["O", 0.984, 0.0235, 0.4803], ["O", 0.7631, 0.5709, 0.4492], ["N", 0.6325, 0.8797, 0.4576], ["Hf", 0.3448, 0.1543, 0.4577], ["Hf", 0.2095, 0.5205, 0.6395], ["O", 0.0706, 0.7147, 0.789], ["N", 0.6313, 0.2263, 0.6753], ["O", 0.6793, 0.9327, 0.5585], ["O", 0.7451, 0.9977, 0.3746], ["Si", 0.5367, 0.4204, 0.5983], ["O", 0.7223, 0.3308, 0.2963], ["O", 0.8599, 0.2956, 0.7354], ["O", 0.4658, 0.7126, 0.5564], ["O", 0.9065, 0.5646, 0.3809], ["Hf", 0.6537, 0.744, 0.5738], ["Hf", 0.5012, 0.596, 0.6726], ["O", 0.9098, 0.1241, 0.5519], ["Hf", 0.6223, 0.4665, 0.4973], ["Hf", 0.8152, 0.375, 0.6771], ["O", 0.0375, 0.9592, 0.5689], ["Si", 0.553, 0.1058, 0.524], ["O", 0.2716, 0.9937, 0.6035], ["O", 0.2843, 0.6323, 0.7953], ["O", 0.8454, 0.2724, 0.6218], ["O", 0.6552, 0.8087, 0.7631], ["Si", 0.48, 0.4124, 0.3922], ["Hf", 0.3648, 0.9883, 0.7475], ["O", 0.6823, 0.1708, 0.556], ["O", 0.2975, 0.8059, 0.7283], ["Hf", 0.0432, 0.1869, 0.4333], ["Hf", 0.8021, 0.6002, 0.6141], ["Hf", 0.53, 0.302, 0.7042], ["Hf", 0.7988, 0.3637, 0.5605], ["Hf", 0.4859, 0.8412, 0.5031], ["Hf", 0.4019, 0.9632, 0.4006], ["N", 0.3507, 0.4903, 0.6226], ["N", 0.7898, 0.3129, 0.3951], ["O", 0.4799, 0.5742, 0.7984], ["O", 0.5758, 0.6012, 0.5203], ["Hf", 0.8659, 0.4634, 0.4454], ["Hf", 0.7618, 0.5543, 0.7504], ["Hf", 0.7528, 0.2915, 0.794], ["O", 0.6919, 0.1583, 0.8418], ["O", 0.7343, 0.653, 0.8048], ["N", 0.3615, 0.7915, 0.4441], ["O", 0.1286, 0.5794, 0.7248], ["O", 0.4519, 0.9743, 0.661], ["N", 0.1147, 0.2578, 0.3623], ["O", 0.6011, 0.4174, 0.3664], ["Si", 0.1319, 0.8674, 0.7943], ["O", 0.466, 0.1714, 0.5254], ["Hf", 0.1238, 0.9263, 0.4034], ["Si", 0.5842, 0.0751, 0.6883], ["O", 0.3984, 0.4156, 0.7148], ["Si", 0.6576, 0.8555, 0.3955], ["O", 0.9099, 0.0808, 0.7418], ["O", 0.4475, 0.1485, 0.2931], ["O", 0.7234, 0.7698, 0.3936], ["O", 0.6909, 0.0365, 0.6746], ["N", 0.6032, 0.5744, 0.6156], ["O", 0.3802, 0.1492, 0.7273], ["O", 0.4369, 0.3803, 0.5496], ["Hf", 0.8019, 0.6663, 0.3797], ["O", 0.3122, 0.5455, 0.4774], ["O", 0.8238, 0.7773, 0.6014], ["O", 0.8869, 0.6423, 0.5457], ["N", 0.1145, 0.3495, 0.6717], ["O", 0.7674, 0.6226, 0.3079], ["N", 0.2813, 0.9651, 0.4549], ["N", 0.1307, 0.5921, 0.8788], ["Hf", 0.076, 0.5482, 0.809], ["Hf", 0.7161, 0.1247, 0.4116], ["O", 0.1864, 0.102, 0.3142], ["Hf", 0.3801, 0.5215, 0.5462], ["N", 0.4412, 0.2989, 0.6366], ["O", 0.9625, 0.8193, 0.3721], ["O", 0.1247, 0.2852, 0.4954], ["O", 0.3601, 0.3152, 0.3591], ["O", 0.5771, 0.0713, 0.4685], ["O", 0.6324, 0.6055, 0.7246], ["O", 0.8903, 0.4918, 0.6173], ["O", 0.2022, 0.71, 0.6424], ["Si", 0.2137, 0.2015, 0.3582], ["Hf", 0.0232, 0.2752, 0.7362], ["O", 0.9311, 0.3953, 0.5104], ["Hf", 0.3258, 0.8719, 0.6064], ["O", 0.0455, 0.8082, 0.4665], ["N", 0.2523, 0.9147, 0.3563], ["H", 0.6848, 0.5562, 0.2985], ["H", 0.8842, 0.6162, 0.2801], ["H", 0.2133, 0.8477, 0.2138], ["H", 0.0292, 0.6612, 0.2746], ["H", 0.6435, 0.0735, 0.853], ["H", 0.0742, 0.5717, 0.9085], ["H", 0.2221, 0.6399, 0.8891], ["H", 0.0223, 0.9438, 0.8431]]}, "definitions": "The barrier for holes is the channel's valence edge less the insulator's, and that for electrons is the insulator's conduction edge less the channel's. By our own rule, the glass's valence edge passes over one filled level for every 20 anions, which in oxides usually puts it 0.2 to 0.7 eV under the highest, and with nitrogen can put it further. Its conduction edge passes over up to as many empty levels that are spread over fewer than ten atoms.", "run_times": ["r²SCAN and HSE06 on the channel in our DFT code, 2 runs (3 to 12 atoms): 17 to 235 s each on 16 vCPUs (AMD EPYC, Intel Xeon).", "melt, quench and vibrations of the glass with PET-MAD, 6 runs (99 atoms): 924 to 2,653 s each on 4 vCPUs (AMD EPYC, Intel Xeon).", "r²SCAN relaxation of the glass in our DFT code, 6 runs (99 atoms): 152 to 981 s each on 16 vCPUs (AMD EPYC, Intel Xeon).", "levels of the glass in our DFT code, once with HSE06 and twice with dielectric-dependent PBE0, 6 runs (99 atoms): 371 to 793 s each on 16 vCPUs (AMD EPYC, Intel Xeon).", "melt and quench of the film with PET-MAD, 16 runs (153 atoms): 933 to 1,965 s each on 4 vCPUs (AMD EPYC, Intel Xeon).", "relaxation of the sheet on the film with PET-MAD and D3, 16 runs (189 atoms): 370 to 1,001 s each on 4 vCPUs (AMD EPYC, Intel Xeon).", "r²SCAN+rVV10 relaxation of the stack in our DFT code, 16 runs (189 atoms): 131 to 478 s each on 16 vCPUs (AMD EPYC, Intel Xeon)."]}